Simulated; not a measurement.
{"series": "The I2 stacking fault on (0 0 0 1) in hcp Co(1−x)Pt(x)", "what_changes": "the composition", "about": "These values are gathered from the members' own records, and the series may have further members that aren't given here. A pair of members is compared in the methods that have both. The methods disagree on it if two put it in opposite orders, each by more than any stated margin, and it's otherwise too close to tell if one is within that margin. Signs are counted likewise. A percentage is null where the mean size is within the margin. Agreement between methods doesn't show that they're right.", "quantities": [{"quantity": "the fault's energy, in mJ/m²", "methods_and_checks": ["The changes from the pure host missed their check against six measured alloys, of Cu, Ag, Ni and Ge. All fell, as measured, but five fell too far, and the median error was 91% (19 mJ/m²). In Cu that can take the energy below zero, where the measured ones stay positive. The one semiconductor was GeSi, whose measured change is within its own error. Real alloys needn't be random."], "members": [{"member": "x = 0"}, {"member": "x = 0.083"}, {"member": "x = 0.167"}, {"member": "x = 0.25"}]}]}